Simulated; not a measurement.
{"formula": "Li3GaRh2O6", "space_group": "C2/m", "property": "Bader charges", "method": {"name": "r²SCAN, with Bader's analysis of the density", "program": "our DFT code", "known_error": "In our tests on over 100 crystals, our DFT code's and VASP's mean charges of an element differed by 0.01 e in the median, and by about 0.3 e at most, in perchlorates, where our DFT code's match a calculation with all the electrons."}, "notes": ["A Bader charge is not an oxidation state: in a salt it's usually smaller, and in an alloy it also counts how the atoms share the space.", "Our own script averages the atoms' charges, and gives any maximum of the density on a bond between two like atoms of a non-metal or metalloid to those atoms.", "The remaining notes are on the crystal's structure and ground state.", "In our tests on compounds of Rh, Ir, Pd, Pt or Au with oxygen or a halogen, the gap in r²SCAN was typically 30 to 50% narrower than HSE06's, which may itself be too wide."], "values": {"mean_charges_e": {"Li": 0.91, "Ga": 1.93, "Rh": 1.28, "O": -1.2}, "mean_basin_volumes_Å3": {"Li": 3.0, "Ga": 7.1, "Rh": 11.6, "O": 11.9}}, "structure": {"cell": {"a": 5.188, "b": 8.992, "c": 5.044, "beta": 110}, "sites": [["Li", "2a", 0, 0, 0], ["Li", "4g", 0, 0.3274, 0], ["Ga", "2d", 0, 0.5, 0.5], ["Rh", "4h", 0, 0.1666, 0.5], ["O", "4i", 0.2491, 0, 0.727], ["O", "8j", 0.2393, 0.3368, 0.7287]], "relaxed_in": "r²SCAN", "starting_structure": "a calculated one from the Alexandria database"}, "ground_state": {"method": "r²SCAN", "program": "our DFT code", "energy_above_hull_meV_per_atom": 3, "magnetic_order": "none"}, "run_times": {"this_property": ["Our DFT code, r²SCAN single point with Bader charges (12 atoms, 392 k-points): 16 s on 4 vCPUs (AMD EPYC)."]}}